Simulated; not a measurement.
{"formula": "CaAl2SiO6", "space_group": "C2", "property": "elastic stiffness", "method": {"name": "r²SCAN, from the stresses under strains of about 1% with the atoms relaxed, at 0 K", "program": "dft", "known_error": "In our tests of r²SCAN on semiconductors and insulators without moments, the bulk modulus was typically 6% from the measured one (167 crystals), and the shear modulus 4%, mostly too high (57)."}, "notes": ["The constants are the independent ones, in Voigt's notation, with x along a and y in the plane of a and b.", "The first three moduli are a polycrystal's, as Hill's means of Reuss's and Voigt's bounds, and they give the sound speeds and the Debye temperature. The hydrostatic bulk modulus is a single crystal's, in the limit of zero pressure. The minimum conductivity is Cahill's estimate of what vibrations alone would carry in the same solid fully disordered, at high temperature, and isn't the crystal's.", "An elastically stable crystal can still have unstable vibrations.", "The remaining notes are on the crystal's structure and ground state.", "The gap in r²SCAN is typically 20 to 30% too narrow, by our tests."], "values": {"bulk_modulus_GPa": 150, "shear_modulus_GPa": 88.4, "young_modulus_GPa": 222, "poisson_ratio": 0.25, "elastically_stable": true, "elastic_constants_GPa": {"C11": 264, "C12": 96.4, "C13": 89.9, "C22": 262, "C23": 92.1, "C33": 290, "C44": 105, "C55": 74.5, "C66": 91.2, "C15": 25.6, "C25": 21.3, "C35": 6.9, "C46": 17.2}, "density_g_per_cm3": 3.44, "hydrostatic_bulk_modulus_GPa": 148, "bulk_modulus_bounds_GPa": [148, 153], "shear_modulus_bounds_GPa": [86.7, 90.1], "universal_anisotropy_index": 0.23, "bulk_over_shear_modulus": 1.7, "young_moduli_along_x_y_z_GPa": [212, 211, 244], "linear_compressibilities_along_x_y_z_per_TPa": [2.41, 2.37, 1.99], "longitudinal_sound_speed_km_per_s": 8.83, "transverse_sound_speed_km_per_s": 5.07, "mean_sound_speed_km_per_s": 5.63, "debye_temperature_K": 765, "minimum_lattice_thermal_conductivity_W_per_m_K": 2.2}, "measured": ["Measured on CaAl2SiO6 (alloy, C2/c): Debye temperature 820 K (calorimetric, T^3 law applied to the lowest-temperature adiabatic heat capacities).", "Measured on CaAl2SiO6 (Ca-Tschermaks (clinopyroxene), C2/c): density 3.438 g/cm³ (X-ray density).", "Measured on CaAl2SiO6 (Ca-Tschermaks, C-centered clinopyroxene, C2/c): density 3.438 g/cm³ (from unit cell).", "Measured on CaAl2SiO6 (pyroxene, C2/c): density 3.36 g/cm³."], "structure": {"cell": {"a": 9.604, "b": 8.633, "c": 5.281, "beta": 105.93}, "sites": [["Ca", "2a", 0, 0, 0], ["Ca", "2b", 0, 0.3775, 0.5], ["Al", "2a", 0, 0.5996, 0], ["Al", "2b", 0, 0.7789, 0.5], ["Al", "4c", 0.2146, 0.2878, 0.0368], ["Si", "4c", 0.2091, 0.0931, 0.5323], ["O", "4c", 0.0959, 0.7712, 0.8627], ["O", "4c", 0.1134, 0.6071, 0.3825], ["O", "4c", 0.1283, 0.4597, 0.928], ["O", "4c", 0.1389, 0.9244, 0.4458], ["O", "4c", 0.1431, 0.2031, 0.2756], ["O", "4c", 0.1459, 0.1636, 0.7628]], "relaxed_in": "r²SCAN", "starting_structure": "a calculated one from the Open Quantum Materials Database"}, "ground_state": {"method": "r²SCAN", "program": "dft", "energy_above_hull_meV_per_atom": 21, "magnetic_order": "none"}, "run_times": {"this_property": ["r²SCAN relaxation in a fixed cell for the elastic constants, 9 runs (20 atoms, 90 k-points): from 9 s (1 step) to 36 s (5 steps) on 16 vCPUs, summing to 3.3 min."]}}